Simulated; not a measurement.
{"formula": "TiMnPt2Ga2", "space_group": "P-3m1", "property": "plasma frequency and Fermi velocity", "method": {"name": "r²SCAN", "program": "The DFT code and BoltzTraP2 26.3.1", "known_error": "In our tests on 28 metals, its plasma frequencies missed the measured ones by 13% in the median and were mostly too high, most of all in the magnets Fe and FeSn, at 1.7 and 2.6 times the measured."}, "notes": ["BoltzTraP2 interpolated the bands from 231 irreducible k-points. The sums over the Fermi surface are at 300 K, without spin–orbit coupling. The plasma frequency is Drude's, unscreened. All electrons are taken to have one mean free path λ, which isn't calculated. Correlations that make electrons heavier are left out.", "These are the figures of the magnetic order that is given, and can change much with that order.", "The remaining notes are on the crystal's structure and ground state.", "r²SCAN can give a metal moments that are too large, or that the real one lacks, and can choose the wrong order."], "values": {"plasma_frequency_eV": 5.46, "rms_fermi_velocity_1e5_m_per_s": 6.66, "resistivity_times_mean_free_path_1e-16_ohm_m2": 11.5, "lowest_plasma_frequency_eV": 5.37, "highest_plasma_frequency_eV": 5.64, "resistivity_times_mean_free_path_along_best_axis_1e-16_ohm_m2": 10.4, "resistivity_times_mean_free_path_along_worst_axis_1e-16_ohm_m2": 12.1, "spin_polarisation_of_current_percent": 13}, "structure": {"cell": {"a": 4.36, "c": 5.502}, "sites": [["Ti", "1a", 0, 0, 0], ["Mn", "1b", 0, 0, 0.5], ["Pt", "2d", "1/3", "2/3", 0.2542], ["Ga", "2d", "1/3", "2/3", 0.7467]], "relaxed_in": "r²SCAN", "starting_structure": "a calculated one from the Open Quantum Materials Database"}, "ground_state": {"method": "r²SCAN", "program": "dft", "energy_above_hull_meV_per_atom": 18, "magnetic_order": "ferrimagnetic"}, "notes_on_the_results": {"notes": ["The plasma frequency is 5.37 eV in the ab plane and 5.64 along c, with a root mean square of 5.46.", "The resistivity times λ is 12.1 × 10⁻¹⁶ Ω m² in the ab plane and 10.4 along c, with a harmonic mean of 11.5.", "The mean plasma frequency is 4.11 eV for the majority spin and 3.60 eV for the minority spin, which add in squares. In these sums the two spins have 0.16 and 0.23 states per eV and atom, with root-mean-square velocities of 7.73 and 5.75 × 10⁵ m/s. With one relaxation time, the current's spin polarisation is 13%, in favour of the majority spin."]}, "run_times": {"this_property": ["r²SCAN single point with band energies, 3 runs (6 atoms, 972 k-points, spin-polarised): from 10 s (bands at 101 k-points) to 17 s (bands at 320 k-points) on 16 vCPUs (AMD EPYC), summing to 42 s.", "BoltzTraP2, band interpolation and Boltzmann transport, 2 runs (6 atoms, 12 bands): 21 s (101 irreducible k-points) and 21 s (231 irreducible k-points) on 4 vCPUs (Intel Xeon).", "Together these used 14 vCPU-minutes."]}}